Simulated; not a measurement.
{"formula": "La4Ge2Sb", "space_group": "I-42d", "property": "plasma frequency and Fermi velocity", "method": {"name": "r²SCAN", "program": "The DFT code and BoltzTraP2 26.3.1", "known_error": "In our tests on 28 metals, its plasma frequencies missed the measured ones by 13% in the median and were mostly too high, most of all in the magnets Fe and FeSn, at 1.7 and 2.6 times the measured."}, "notes": ["BoltzTraP2 interpolated the bands from 59 irreducible k-points. The sums over the Fermi surface are at 300 K, without spin–orbit coupling. The plasma frequency is Drude's, unscreened. All electrons are taken to have one mean free path λ, which isn't calculated. Correlations that make electrons heavier are left out.", "These are the figures of the magnetic order that is given, and can change much with that order."], "caution": "The crystal's structure or ground state is in some doubt; see the notes after the results.", "structure": {"cell": {"a": 9.552, "c": 9.432}, "sites": [["La", "16e", 0.0675, 0.1762, 0.3155], ["Ge", "8d", 0.3704, 0.25, 0.125], ["Sb", "4a", 0, 0, 0]], "relaxed_in": "r²SCAN", "starting_structure": "a calculated one from the Alexandria database"}, "values": {"plasma_frequency_eV": 1.58, "rms_fermi_velocity_1e5_m_per_s": 1.81, "resistivity_times_mean_free_path_1e-16_ohm_m2": 39.7, "lowest_plasma_frequency_eV": 1.3, "highest_plasma_frequency_eV": 2.02, "resistivity_times_mean_free_path_along_best_axis_1e-16_ohm_m2": 26.1, "resistivity_times_mean_free_path_along_worst_axis_1e-16_ohm_m2": 53.5, "spin_polarisation_of_current_percent": 33}, "ground_state": {"method": "r²SCAN", "program": "dft", "energy_above_hull_meV_per_atom": 8, "magnetic_order": "ferromagnetic", "kind_of_order_is_decided_in_this_method": false}, "notes_on_the_results": {"notes": ["The plasma frequency is 1.30 eV in the ab plane and 2.02 along c, with a root mean square of 1.58.", "The resistivity times λ is 53.5 × 10⁻¹⁶ Ω m² in the ab plane and 26.1 along c, with a harmonic mean of 39.7.", "The mean plasma frequency is 1.29 eV for the majority spin and 0.92 eV for the minority spin, which add in squares. In these sums the two spins have 0.54 and 0.36 states per eV and atom, with root-mean-square velocities of 1.91 and 1.66 × 10⁵ m/s. With one relaxation time, the current's spin polarisation is 33%, in favour of the majority spin.", "The remaining notes are on the crystal's structure and ground state.", "The magnetic order is undecided, since the lowest states are too close to rank with confidence. DFT often gives a metal weak moments that the real one lacks, so this one's may not be real."]}, "run_times": {"this_property": ["r²SCAN single point with band energies, 3 runs (14 atoms, 6×6×6 k-mesh, spin-polarised): from 44 s (bands at 27 k-points) to 3.0 min (bands at 320 k-points) on 16 vCPUs, summing to 5.5 min.", "BoltzTraP2, band interpolation and Boltzmann transport, 2 runs (14 atoms, 17 bands): 3 s (27 irreducible k-points) and 3 s (59 irreducible k-points) on 4 vCPUs (AMD EPYC).", "Together these used 89 vCPU-minutes."]}}